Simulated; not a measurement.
{"formula": "RbNaZrCl6", "space_group": "P-31c", "property": "band gap", "method": {"name": "HSE06, without phonons or spin–orbit coupling, but for the values that name the coupling", "program": "dft"}, "notes": ["HSE06's band edges were sought on its k-mesh, at points where the ground state's bands lie at or near their edges, and where its own levels pointed to a narrower gap. So a place that symmetry doesn't fix is usually taken from those bands, and is only rough.", "Coordinates of k are in the reciprocal axes of the conventional cell."], "structure": {"cell": {"a": 6.917, "c": 13.5}, "sites": [["Rb", "2b", 0, 0, 0], ["Na", "2c", "1/3", "2/3", 0.25], ["Zr", "2d", "2/3", "1/3", 0.25], ["Cl", "12i", 0.0305, 0.3887, 0.643]], "relaxed_in": "r²SCAN+rVV10", "starting_structure": "a calculated one from the Alexandria database"}, "values": {"band_gap_eV": 5.19, "gap_type": "indirect, but nearly direct", "valence_top_at": "near k = (0.19, 0.19, 0.36)", "conduction_bottom_at": "Γ", "least_direct_gap_eV": 5.21, "least_direct_gap_at": "Γ", "band_gap_with_spin_orbit_eV": 5.17}, "ground_state": {"method": "r²SCAN+rVV10", "program": "dft", "energy_above_hull_meV_per_atom": 34, "band_gap_eV": 4.26, "magnetic_order": "none"}, "notes_on_the_results": {"notes": ["The gap with spin–orbit coupling is HSE06's, less the 0.02 eV that the coupling takes from the gap in r²SCAN on this structure."], "on_the_method": {"known_error": "In our tests on ten ionic halides to which it gave 4 to 6 eV, HSE06 was 1.1 to 2.6 eV narrower than the measured band gap."}}, "run_times": {"this_property": ["HSE06 single point with band energies (18 atoms, 12 k-points, bands at 3 k-points): 38 s on 16 vCPUs (Intel Xeon).", "r²SCAN single point, 2 runs (18 atoms): 11 s (32 k-points) and 13 s (75 k-points) on 4 vCPUs (Intel Xeon).", "r²SCAN single point with band energies, 2 runs (18 atoms, 32 k-points): 5 s (bands at 24 k-points) and 9 s (bands at 29 k-points) on 16 vCPUs.", "r²SCAN+SOC single point with band energies (18 atoms, 32 k-points, with a search for the band edges over many further k-points): 21 s on 16 vCPUs (Intel Xeon).", "Together these used 21 vCPU-minutes.", "Of these, the runs added for a study of the band edges with spin–orbit coupling (methods run: r²SCAN, r²SCAN+SOC) used 11 vCPU-minutes.", "A calculation may also rest on runs that weren't added for it."]}}